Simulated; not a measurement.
{"formula": "MnGa2Cl8", "space_group": "C2/m", "property": "altermagnetism and spin splitting", "method": {"name": "r²SCAN+U+rVV10 (U = 1.7 eV on Mn)", "program": "dft", "known_error": "Its classing of a given order agreed with a second analysis for all 137 antiferromagnets in our tests, so it is as sure as the calculated order and structure."}, "notes": ["The remaining notes are on the crystal's structure and ground state.", "In our tests on five chlorides and bromides, the gap in r²SCAN with a U was up to 1.5 eV too narrow.", "r²SCAN+U+rVV10 can choose the wrong magnetic order, or give one to a crystal that really has none."], "values": {"is_altermagnet": false, "largest_spin_moment_within_a_sphere_μB": 4.5}, "structure": {"cell": {"a": 12.615, "b": 7.573, "c": 5.987, "beta": 94.26}, "sites": [["Mn", "2a", 0, 0, 0], ["Ga", "4i", 0.1815, 0, 0.6282], ["Cl", "4i", 0.1723, 0, 0.2595], ["Cl", "4i", 0.3451, 0, 0.7434], ["Cl", "8j", 0.0892, 0.2225, 0.7574]], "relaxed_in": "r²SCAN+U+rVV10 (U = 1.7 eV on Mn)", "starting_structure": "a calculated one, made by putting other elements into a structure from the Materials Project or the Crystallography Open Database and relaxing it with the learned potential PET-OMat"}, "ground_state": {"method": "r²SCAN+U+rVV10", "program": "dft", "energy_above_hull_meV_per_atom": 8, "magnetic_order": "antiferromagnetic"}, "notes_on_the_results": {"notes": ["In the calculated order, spins are opposed in all of the Mn–Mn pairs at 5.99 Å and in all at 7.36 Å. The real crystal's pattern can be another.", "It isn't an altermagnet, since a translation takes one spin's atoms to the other's, which makes the two spins' bands the same at every k-point. None of the orders that were searched is one.", "The remaining notes are on the crystal's structure and ground state.", "The crystal lies 8 meV per atom above another structure of this formula, one from Alexandria in space group C2/c."]}}